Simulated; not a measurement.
{"step": "Si–H + H in a bond of the channel → bare Si + H₂, in a cell of charge +1", "site": "a dangling bond on Si, backed by two O and one Ge", "place": "1.1 Å into the amorphous SiO₂ from interface 2, Ge(001) under SiO₂", "stack": "SiO₂ on Ge(001)", "series": ["H that takes the H off one passivated site (at H101, a dangling bond on Si, backed by two O and one Ge) in a stack of SiO₂ on Ge(001), by that H", "the step X–H + H in a bond of the channel → bare X + H₂, in a cell of charge +1 (X is the site's own atom), at the dangling bonds in a stack of SiO₂ on Ge(001)"], "model": "The clean cell has 201 atoms and is 11.4 × 11.4 Å in the plane. It repeats 17 Å of Ge and 12 Å of amorphous SiO₂, with no vacuum. In the plane the Ge has r²SCAN's lattice constant (a = 5.677 Å). The film is one small, fully bonded network of about 2.2 g/cm³, which stands in for the glass. The channel's atoms with one, two and three bonds to O number 2, 5 and 0 at interface 1, and 2, 6 and 0 at interface 2. The cell is one of 48 networks that were annealed by switching bonds under a model of springs, with four H atoms on chosen sorts of site. The learned potential PET-MAD relaxed the lowest, and r²SCAN chose among eight for a low energy, a clean gap, a small field in the channel and a usual density. The cell was aged until 47 anneals and pushes with PET-MAD proposed nothing that r²SCAN put 0.01 eV lower. r²SCAN then relaxed its atoms and its period. A real interface has many local structures, and this is only one.", "method": "Plane-wave PAW DFT in our DFT code, with waves that fade out about a cutoff of 510 eV and end at 561, the one k-point (¼, ¼, ¼) and 0.01 eV of Gaussian smearing. A model of springs sketched routes for this step, with its possible partners and the sides from which they meet. PET-MAD and another learned potential followed those, and proposed 2 routes. The meta-GGA r²SCAN took a single point at each one's top, and relaxed the ends of each, with all atoms free in a fixed lattice. It ran a climbing-image nudged elastic band of five inner images on 1 of them. The screened hybrid HSE06 then relaxed that route's ends and band again. The values in the double range-separated hybrid HISS are single points on HSE06's structures. A charge's periodic images are removed by this study's own solution of Komsa and Pasquarello's model for layered dielectrics. A band edge is the bulk's in the same functional, lined up by the potential in its layer. Every functional's start, top and end were solved with a search for lower electronic states. This is one step at one site of one model, and another mechanism can be lower. The energies have no vibrations, tunnelling or temperature.", "known_errors": "Against 10 measured activation energies of H₂'s reaction with dangling bonds and of the H's loss, with zero-point terms, HSE06 was 0.35 eV off on average (16% of their size). That missed our marks, but beat predicting no change between like cases. The others' mean misses were: HISS 0.36 eV (17%), r²SCAN 0.39 eV (18%). At the Si and Ge of a channel, its barriers counted from H₂ in the gas were on average 0.33 eV too low (21%), and its energies to free an H atom 0.48 eV too high (18%). Some of the measured barriers count from H₂ dissolved in the oxide, which could move that first error by 0.1 eV (6%) either way. Those are all in Si, SiGe, SiC or SiO₂, and no other material's, passivant's or step's energy was checked. In 162 cases drawn at random, a wider search from another seed found a top over 0.1 eV lower in r²SCAN for 11, by up to 1.05 eV (65% of its barrier). In 124 cases, VASP's r²SCAN barrier on the same structures differed by 0.01 eV on average (0.9%). A site alone was relaxed once from the clean stack's structure, with no search for lower forms. ", "notes": ["In HSE06 and r²SCAN the step between the relaxed ends differs from its name, as Si100–O184 also forms.", "In HSE06 the path passes a well of at least 0.60 eV, so it is more than one step, and only one of its tops was climbed.", "In r²SCAN the path passes a well of at least 0.24 eV, so it is more than one step, and only one of its tops was climbed."], "conventions": "The reaction energy is the end's less the start's. Each is this route's own local minimum, with the reactants or the products side by side, and their lowest form can lie well under it. Atoms keep their numbers in the clean stack, but for added ones and the site's own H, which follow those, and z runs across the layers. Each near atom is given in one periodic image, so a bond may cross the cell's edge. An IAO charge is an atom's charge in our DFT code's intrinsic atomic orbitals. This thin cell's gap is wider than the bulk's, so it can hold a carrier on atoms that it would leave in a thick layer.", "bonds_in_HSE06": {"broken": ["Ge8–H203", "Ge11–H203", "Si100–H202"], "formed": ["Ge8–Ge11", "Si100–O184", "H202–H203"]}, "barrier_eV": {"HSE06": 1.91, "HISS": 2.19, "r²SCAN": 1.8}, "reverse_barrier_eV": {"HSE06": 2.33, "HISS": 2.5, "r²SCAN": 2.25}, "reaction_energy_eV": {"HSE06": -0.42, "HISS": -0.31, "r²SCAN": -0.45}, "eV over the neutral dangling bond alone, H₂ in the gas and a hole at the valence edge of Ge": {"start": {"HSE06": -0.77, "HISS": -1.03, "r²SCAN": -0.59}, "top": {"HSE06": 1.14, "HISS": 1.16, "r²SCAN": 1.21}, "end": {"HSE06": -1.19, "HISS": -1.34, "r²SCAN": -1.04}}, "agreement_of_the_functionals": {"spread_of_the_barrier": "0.39 eV, or 20% of HSE06's barrier", "all_give_the_reaction_energy_one_sign": true}, "paths": {"HSE06": {"distance_along_it_angstrom": [0.0, 1.37, 2.89, 4.48, 5.98, 8.15, 10.02], "uncorrected_energy_eV": [0.0, 0.91, 0.31, 0.64, 1.9, 0.41, -0.43], "lengths_angstrom": {"Ge8–Ge11": [3.41, 2.79, 2.53, 2.56, 2.62, 2.53, 2.56], "Ge8–H203": [1.78, 2.4, 3.42, 3.01, 2.57, 3.1, 3.0], "Ge11–H203": [1.67, 1.59, 1.65, 1.65, 1.87, 3.39, 3.48], "Si100–O184": [4.09, 4.11, 4.16, 4.15, 4.01, 3.09, 1.75], "Si100–H202": [1.47, 1.48, 1.48, 1.48, 1.64, 2.94, 3.61], "H202–H203": [3.52, 3.14, 4.34, 3.07, 1.18, 0.75, 0.75]}}, "r²SCAN": {"distance_along_it_angstrom": [0.0, 1.63, 2.65, 4.64, 6.03, 7.65, 9.12], "uncorrected_energy_eV": [0.0, 0.71, 0.47, 1.8, 0.67, -0.26, -0.45], "lengths_angstrom": {"Ge8–Ge11": [3.41, 2.63, 2.54, 2.6, 2.54, 2.57, 2.57], "Ge8–H203": [1.77, 2.7, 3.17, 2.65, 2.79, 2.95, 2.99], "Ge11–H203": [1.67, 1.61, 1.64, 1.87, 2.86, 3.27, 3.45], "Si100–O184": [4.08, 4.08, 4.18, 4.02, 3.3, 1.79, 1.75], "Si100–H202": [1.47, 1.48, 1.48, 1.65, 2.8, 3.76, 3.65], "H202–H203": [3.51, 3.28, 3.62, 1.18, 0.75, 0.74, 0.74]}}}, "hydrogen's_vibrations_in_r²SCAN": {"moving_atoms_with_all_others_held": ["H202", "H203"], "harmonic_modes_per_cm": {"start": [586, 629, 688, 797, 1518, 2218], "top": ["1212i", 645, 765, 860, 979, 1531], "end": [108, 115, 145, 232, 319, 4375]}, "zero_point_energy_to_add_eV": {"barrier": {"H": -0.103, "D": -0.073}, "reverse_barrier": {"H": -0.032, "D": -0.023}, "reaction_energy": {"H": -0.071, "D": -0.05}}}, "rates": {"about": "Estimates as (kT/h) exp(−barrier/kT), with any zero-point term above, and with no entropy or tunnelling. They are for atoms that already lie as at that end, so the supply of a reactant isn't in them. A barrier under 0.15 eV has none, nor has a path with no top between its ends, or an end that is held or that lies over a dip. The isotope ratio is from the harmonic partition functions of the modes above. An error of 0.1 eV is a factor of 18 at 125 °C, and of 6 at 400 °C.", "forward at 125 °C": {"log10_per_second": {"HSE06": -10.0, "HISS": -13.5, "r²SCAN": -8.6}, "spread_in_decades": 4.9, "rate_over_that_with_D_for_every_moving_H": 2.7}, "forward at 400 °C": {"log10_per_second": {"HSE06": -0.4, "HISS": -2.5, "r²SCAN": 0.4}, "spread_in_decades": 2.9, "rate_over_that_with_D_for_every_moving_H": 1.9}, "reverse at 125 °C": {"log10_per_second": {"HSE06": -16.2, "HISS": -18.3, "r²SCAN": -15.2}, "spread_in_decades": 3.1, "rate_over_that_with_D_for_every_moving_H": 3.4}, "reverse at 400 °C": {"log10_per_second": {"HSE06": -4.1, "HISS": -5.3, "r²SCAN": -3.5}, "spread_in_decades": 1.8, "rate_over_that_with_D_for_every_moving_H": 2.6}}, "electrons_in_HSE06": {"gap of Ge, eV": 0.67, "start": {"iao_charges": {"H202": -0.12, "H203": -0.11, "Si100": 1.22, "Ge8": 0.64, "Ge11": 0.11}, "localised orbitals over the valence edge of Ge": [{"eV": 0.62, "spin": "both", "filling": 0.0, "largest_shares": {"Ge8": 0.15, "Ge11": 0.15, "H203": 0.12, "Ge3": 0.03}}]}, "top": {"iao_charges": {"H202": -0.1, "H203": 0.09, "Si100": 1.26, "Ge8": 0.52, "Ge11": -0.11}, "localised orbitals over the valence edge of Ge": [{"eV": 0.3, "spin": "both", "filling": 0.0, "largest_shares": {"H203": 0.13, "Ge8": 0.1, "Ge3": 0.09, "Ge19": 0.07}}]}, "end": {"iao_charges": {"H202": 0.03, "H203": -0.03, "Si100": 1.46, "Ge8": 0.42, "Ge11": -0.05}}}, "ends_in_HSE06": {"start": [{"atom": "H202", "bonds_angstrom": {"Si100": 1.473}}, {"atom": "H203", "bonds_angstrom": {"Ge11": 1.666, "Ge8": 1.783}, "bond_angles_degrees": [163.8]}, {"atom": "Si100", "bonds_angstrom": {"H202": 1.473, "O150": 1.6, "O140": 1.61, "Ge8": 2.382}, "bond_angles_degrees": [91.1, 109.7, 112.0, 112.9, 113.8, 115.3]}, {"atom": "Ge8", "bonds_angstrom": {"O145": 1.756, "H203": 1.783, "Si100": 2.382, "Ge14": 2.441}, "bond_angles_degrees": [94.6, 96.9, 103.9, 111.4, 117.5, 125.0]}, {"atom": "Ge11", "bonds_angstrom": {"H203": 1.666, "Ge3": 2.423, "Ge19": 2.446, "Ge24": 2.468}, "bond_angles_degrees": [100.7, 102.4, 109.3, 110.5, 115.1, 117.6]}], "end": [{"atom": "H202", "bonds_angstrom": {"H203": 0.746}}, {"atom": "H203", "bonds_angstrom": {"H202": 0.746}}, {"atom": "Si100", "bonds_angstrom": {"O140": 1.586, "O150": 1.588, "O184": 1.747, "Ge8": 2.43}, "bond_angles_degrees": [99.4, 106.2, 107.5, 111.6, 111.9, 120.2]}, {"atom": "Ge8", "bonds_angstrom": {"O145": 1.783, "Ge14": 2.426, "Si100": 2.43, "Ge11": 2.564}, "bond_angles_degrees": [91.6, 99.6, 108.8, 110.1, 110.9, 130.9]}, {"atom": "Ge11", "bonds_angstrom": {"Ge3": 2.451, "Ge24": 2.503, "Ge19": 2.508, "Ge8": 2.564}, "bond_angles_degrees": [96.5, 104.6, 106.9, 111.2, 113.6, 122.4]}]}, "near_atoms_in_HSE06_angstrom": {"start": {"H203": [-0.23, 1.08, 1.01], "H202": [-1.08, 0.13, -2.26], "Ge11": [0.57, 0.23, 2.2], "Si100": [-2.11, 0.73, -1.4], "Ge3": [1.78, -1.43, 0.91], "O155": [0.54, -2.42, 0.15], "Ge8": [-1.19, 2.3, 0.14], "O132": [2.01, 1.8, -0.43], "O150": [-2.59, -0.22, -0.2], "O187": [2.69, -0.78, -0.44], "O145": [0.0, 3.43, -0.47], "Si118": [1.46, 3.17, -1.15], "Ge24": [-1.0, -1.21, 3.44], "O190": [2.82, 0.61, -2.62], "O140": [-3.3, 1.43, -2.24], "Ge19": [1.98, 1.75, 3.5], "Ge7": [-3.8, -1.26, 0.57], "O183": [-2.5, -2.81, -1.95], "O133": [-0.03, -1.22, -4.44], "Ge14": [-2.36, 3.2, 2.08], "O188": [1.24, 1.08, -4.64], "Si113": [-3.65, 1.45, -3.83], "Ge4": [5.08, 1.89, 0.82], "O192": [-3.17, 0.04, -4.41], "O198": [-2.75, 2.61, -4.5], "O184": [-5.1, 3.04, 0.17], "Ge5": [-4.11, 4.35, 0.82], "O148": [-3.48, 5.06, -0.66]}, "top, those over 0.1 Å from the start": {"H203": [0.0, 0.0, 0.0], "H202": [-0.53, -0.01, -1.05], "Ge11": [0.23, 0.46, 1.8], "Si100": [-1.98, 0.76, -1.06], "Ge3": [1.68, -1.39, 0.95], "Ge8": [-1.07, 2.29, 0.46], "O150": [-2.76, -0.13, -0.02], "O187": [2.79, -0.77, -0.26], "Ge24": [-1.05, -1.14, 3.3], "O190": [2.71, 0.47, -2.54], "O140": [-2.83, 1.19, -2.33], "Ge19": [1.87, 1.72, 3.31], "Ge7": [-3.94, -1.3, 0.61], "Ge14": [-2.45, 3.31, 2.15], "Si113": [-3.43, 1.36, -3.85], "O192": [-3.06, 0.0, -4.59], "O198": [-2.61, 2.58, -4.49], "O148": [-3.49, 5.16, -0.63]}, "end, those over 0.1 Å from the start": {"H203": [-0.45, -0.26, -1.47], "H202": [-0.37, -0.07, -2.18], "Ge11": [0.36, 0.38, 1.85], "Si100": [-3.22, 1.56, -0.68], "O155": [0.67, -2.53, 0.06], "Ge8": [-1.1, 1.94, 0.45], "O132": [2.16, 1.79, -0.42], "O150": [-3.36, 0.0, -0.44], "O187": [2.8, -0.79, -0.45], "O145": [-0.1, 3.08, -0.49], "Si118": [1.38, 3.06, -1.12], "Ge24": [-0.95, -1.13, 3.36], "O190": [2.92, 0.62, -2.65], "O140": [-3.38, 1.93, -2.21], "Ge19": [1.94, 1.67, 3.31], "Ge7": [-3.94, -1.32, 0.59], "O183": [-2.55, -2.9, -1.85], "Ge14": [-2.2, 3.17, 2.23], "Si113": [-3.66, 1.56, -3.77], "Ge4": [5.22, 1.72, 0.82], "O192": [-3.22, 0.05, -4.05], "O198": [-2.71, 2.55, -4.61], "O184": [-4.44, 2.46, 0.18], "Ge5": [-3.89, 4.26, 0.84], "O148": [-3.48, 4.85, -0.75]}}, "run_times": ["r²SCAN relaxation in our DFT code (201 atoms): 65 s on 16 vCPUs (AMD EPYC).", "r²SCAN single point with a search for lower states in our DFT code, 5 runs (200 to 202 atoms): 143 to 632 s each on 16 vCPUs (AMD EPYC, AMD EPYC 9755, Intel Xeon).", "sketches of the reaction's routes from a model of springs: 4 s on 2 vCPUs (AMD EPYC).", "searches for saddles and their ends with a learned potential, and not DFT (202 atoms): 12 s on one shared H100.", "r²SCAN single point in our DFT code, 2 runs (202 atoms): 68 to 72 s each on 16 vCPUs (Intel Xeon).", "r²SCAN relaxation of a reaction's end in our DFT code, 5 runs (200 to 202 atoms): 143 to 331 s each on 16 vCPUs (AMD EPYC, Intel Xeon, Intel Xeon 6975P-C).", "search of the reaction's routes with the learned potential PET-MAD (202 atoms): 682 s on 16 vCPUs (AMD EPYC).", "r²SCAN elastic band in our DFT code (202 atoms): 2,864 s on 16 vCPUs (Intel Xeon).", "HSE06 relaxation in our DFT code (201 atoms): 404 s on 16 vCPUs (AMD EPYC).", "HSE06 single point with a search for lower states in our DFT code (201 atoms): 45 s on one H200.", "HSE06 relaxation of a reaction's end in our DFT code, 3 runs (200 to 202 atoms): 17 to 30 s each on one H100.", "HSE06 elastic band in our DFT code (202 atoms): 166 s on one H100.", "HSE06 single point with a search for lower states in our DFT code, 4 runs (200 to 202 atoms): 42 to 78 s each on one H100.", "HISS single point with a search for lower states in our DFT code, 4 runs (200 to 202 atoms): 54 s each on one H100.", "HISS single point with a search for lower states in our DFT code (201 atoms): 64 s on one H200.", "r²SCAN displacements of hydrogen in our DFT code, 3 runs (202 atoms): 1,008 to 1,441 s each on 16 vCPUs (Intel Xeon)."]}